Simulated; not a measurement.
{"formula": "Ba2Pd3Sn", "space_group": "R-3m", "property": "electric field gradients and quadrupole couplings", "method": {"name": "r²SCAN", "program": "our DFT code", "known_error": "In our tests on 74 crystals, 83 quadrupole couplings of various elements lay typically 10% from the measured ones, and within 25% four times in five, though small ones can be far off."}, "notes": ["The gradients are for atoms at rest. Vzz is the tensor's principal value of largest size. A coupling is the size of eQVzz/h, for the isotope's tabulated quadrupole moment Q (Stone, IAEA, INDC(NDS)-0833, 2021).", "Spin–orbit coupling is left out, which can move the gradients at and beside Sn. In our tests it moved some heavy elements' by next to nothing, and Bi's in Bi₂Se₃ by over half.", "The gradient at Pd is what is left of large parts that cancel. In our repeats of gradients over 0.3 × 10²¹ V/m² that passed our other checks, our DFT code's and VASP's sizes differed by over a quarter at 3 of 36 sites of Pd and 12 of 55 of Pt."], "caution": "Some of these results are doubtful; see the notes after them.", "values": {"sites": {"Ba": {"Vzz_1e21_V_per_m2": 6.9, "asymmetry": 0.0, "Vzz_axis": "along c (towards a neighbouring Ba)", "isotope": "137Ba", "quadrupole_coupling_size_MHz": 39.4, "highest_NQR_line_MHz": 19.7}, "Pd": {"Vzz_1e21_V_per_m2": -7.78, "asymmetry": 0.34, "isotope": "105Pd", "quadrupole_coupling_size_MHz": 124, "highest_NQR_line_MHz": 36.4}, "Sn": {"Vzz_1e21_V_per_m2": 8.58, "asymmetry": 0.0}}}, "structure": {"cell": {"a": 6.127, "c": 13.196}, "sites": [["Ba", "6c", 0, 0, 0.3714], ["Pd", "9d", 0.5, 0, 0.5], ["Sn", "3a", 0, 0, 0]], "relaxed_in": "r²SCAN", "starting_structure": "a calculated one from the Alexandria database"}, "ground_state": {"method": "r²SCAN", "program": "our DFT code", "energy_above_hull_meV_per_atom": 99, "magnetic_order": "none"}, "notes_on_the_results": {"notes": ["At Pd and Sn, a coarser mesh of k-points may change the gradient by up to a quarter, or by 0.04 × 10²¹ V/m² where it is small."]}, "run_times": {"this_property": ["Our DFT code, r²SCAN single point with electric field gradients (6 atoms, 15×15×15 k-mesh): 16 s on 16 vCPUs (AMD EPYC).", "Our DFT code, r²SCAN single point with electric field gradients (6 atoms, 11×11×11 k-mesh): 21 s on 4 vCPUs (AMD EPYC).", "Together these used 5.7 vCPU-minutes."]}}